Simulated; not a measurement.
{"formula": "YbCr2Si2", "space_group": "I4/mmm", "property": "relaxed structure and formation energy", "method": {"name": "r²SCAN", "program": "our DFT code", "known_error": "On magnetic metals in our tests, it missed measured formation enthalpies by 0.08 eV per atom and volumes by 2% on average."}, "notes": ["A learned potential took the relaxation's first steps, and DFT finished it. No distortion of lower symmetry was looked for, except any that an order of spins or orbitals brings, so the crystal may be unstable against one.", "The hull is built from a list of measured and predicted phases of these elements, in the same method. Most of those were relaxed by a learned potential and then loosely by DFT, which in a few left the potential's cell as it was.", "In our tests the cohesive energies of 22 transition metals missed by 0.4 eV per atom on average, and a compound carries its elements' errors in proportion.", "The states at the Fermi level are averaged over about 0.1 eV.", "Our list of phases has no other structure of this formula, so none was compared.", "r²SCAN binds trivalent Yb too weakly, by about 0.6 eV for each Yb atom beyond its usual error, and divalent YbCl₂ by 0.4, in our tests against measurement. It also puts Yb's filled 4f levels too high, which narrows the gap of a compound of divalent Yb or closes it. r²SCAN puts the magnetic metals Cr, Fe and Co too low in energy beside many of their compounds, so one that has been made can seem unstable, most of all where that element is among its competing phases. In our tests, the formation energies of CoSb, Co₂P, Zr₂Co, HfCo₂, FeGe, FeSi and Cr₃Si lay about 0.1 to 0.2 eV per atom above measured ones, but those of Pt's alloys with Cr or Fe (CrPt₃, FePt, FePt₃ and Fe₃Pt) lay about as far below.", "r²SCAN can give a metal moments that are too large, or that the real one lacks, and can choose the wrong order.", "r²SCAN's large moments on Cr made several metals' volumes over 5% too large in our tests."], "values": {"formation_energy_eV_per_atom": -0.452, "energy_above_hull_meV_per_atom": 0, "cohesive_energy_eV_per_atom": 4.12, "band_gap_eV": 0.0, "states_at_fermi_level_per_eV_per_atom": 0.98, "unenhanced_sommerfeld_coefficient_mJ_per_K2_per_mol_of_atoms": 2.31, "density_g_per_cm3": 6.54, "volume_Å3_per_atom": 16.93, "magnetic_order": "ferrimagnetic", "kind_of_order_is_decided_in_this_method": true, "net_moment_μB_per_formula_unit": 0.32, "formation_energy_with_spin_orbit_eV_per_atom": -0.467, "band_gap_with_spin_orbit_eV": 0.0, "states_at_fermi_level_with_spin_orbit_per_eV_per_atom": null, "dimensions_of_bonding": 3, "is_polar": false, "nearest_neighbours_Å": {"Si–Si": 2.36, "Cr–Si": 2.5, "Yb–Si": 3.04}, "neighbours": {"Yb": "8 Si at 3.04 Å and 8 Cr at 3.35 Å", "Cr": "4 Si at 2.50 Å, 4 Cr at 2.80 Å and 4 Yb at 3.35 Å", "Si": "1 Si at 2.36 Å, 4 Cr at 2.50 Å and 4 Yb at 3.04 Å"}, "shortest_distances_of_other_pairs_Å": {"Yb–Yb": 3.95}, "lowest_mixture_of_other_formulas": [{"formula": "Cr5Si3", "space_group": "P6_3/mcm", "share_of_atoms": 0.4, "formation_energy_eV_per_atom": -0.216, "structure_is_by_analogy": true}, {"formula": "YbSi", "space_group": "Cmcm", "share_of_atoms": 0.4, "formation_energy_eV_per_atom": -0.732, "structure_is_from": "the Materials Project"}, {"formula": "Cr3Si", "space_group": "Pm-3n", "share_of_atoms": 0.2, "formation_energy_eV_per_atom": -0.161, "structure_is_from": "the Materials Project"}], "energy_above_that_mixture_meV_per_atom": -41}, "structure": {"cell": {"a": 3.955, "c": 10.826}, "sites": [["Yb", "2a", 0, 0, 0], ["Cr", "4d", 0, 0.5, 0.25], ["Si", "4e", 0, 0, 0.3908]], "relaxed_in": "r²SCAN", "before_relaxation": {"source": "a calculated one from the Materials Project", "space_group": "I4/mmm", "cell": {"a": 3.819, "c": 10.857}, "sites": [["Yb", "2a", 0, 0, 0], ["Cr", "4d", 0, 0.5, 0.25], ["Si", "4e", 0, 0, 0.3852]]}}, "notes_on_the_results": {"notes": ["The values with spin–orbit coupling rest on a further run, with no atom moved and the spins started along c. All the others leave it out. In our tests on six compounds, our DFT code and VASP differed by 0.01 eV per atom on average in the coupling's effect on the formation energy. The states vary steeply with energy near the Fermi level, so their average can be far from the density at that level itself.", "The formation energy is relative to fcc Yb, antiferromagnetic bcc Cr and diamond Si.", "The Cr₅Si₃ in the mixture lies 29 meV per atom below a measured form, which is in space group I4/mcm (COD 1527284).", "The relaxed crystal is itself among the listed phases, one from the Materials Project, and the Materials Project or the COD lists a sample in its space group."]}, "run_times": {"relaxation_and_ground_state": ["The learned potential PET-OMat, first guess at the structure, which DFT may not use (5 atoms): 8 s on 4 vCPUs (AMD EPYC).", "Our DFT code, r²SCAN single point, 11 runs: from 13 s (5 atoms, 512 k-points, light settings) to 1.8 min (5 atoms, 972 k-points, spin-polarised) on 4 vCPUs (AMD EPYC), summing to 8.1 min.", "Our DFT code, r²SCAN single point, 3 runs (spin-polarised, light settings): from 23 s (10 atoms, 288 k-points) to 32 s (20 atoms, 128 k-points) on 16 vCPUs (AMD EPYC), summing to 84 s.", "Our DFT code, r²SCAN relaxation (5 atoms, 512 k-points, spin-polarised, 9 steps): 4.0 min on 4 vCPUs (AMD EPYC).", "Our DFT code, r²SCAN relaxation, 2 runs (5 atoms, 512 k-points, spin-polarised): 36 s (2 steps) and 91 s (6 steps) on 16 vCPUs (AMD EPYC).", "Our DFT code, r²SCAN single point with band energies (5 atoms, 972 k-points, bands at 210 k-points, spin-polarised): 48 s on 16 vCPUs (AMD EPYC).", "Our DFT code, r²SCAN single point with density of states (5 atoms, 243 k-points, 1,944-point k-mesh for the density of states, spin-polarised): 52 s on 4 vCPUs (AMD EPYC).", "Our DFT code, r²SCAN+SOC single point with density of states (5 atoms, 243 k-points, 1,944-point k-mesh for the density of states): 91 s on 16 vCPUs (AMD EPYC).", "Together these used 2.4 vCPU-hours."]}}